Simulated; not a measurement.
{"formula": "Ag4Zn3Al", "space_group": "P4/mmm", "property": "optical response and colour of a metal", "method": {"name": "r²SCAN", "program": "dft", "known_error": "In our tests on 21 metals, its reflectance near 633 nm missed the measured one by 4 percentage points in the median, but by 19 to 28 in copper, TiN and AuAl₂, and in an earlier test by 38 in VN."}, "notes": ["The spectrum is that of independent particles, without local fields or spin–orbit coupling. The free electrons' damping isn't calculated, but taken as 0.1 eV. The transitions between bands are smeared by 0.1 eV, and their lifetimes, which would smooth peaks and dips, are left out.", "A reflectance is a flat surface's at normal incidence, and the colour is that of its mirror reflection in daylight. They and ε are means over polarisations. The film is free-standing and has that mean ε, and the sunlight is AM1.5G. The sphere is far smaller than the wavelength, and a value for a range is a mean over photon energy. The dip is the lowest clear local minimum from 390 to 750 nm, and its place is only rough.", "r²SCAN puts the filled d bands of Ag too high, so any transitions from them begin too low, in a true metal by some tenths of an eV.", "The lowest plasmon is taken as the first energy at which ε₁ rises through zero with an ε₂ under 2, or under 5 if that zero is sharp. The strongest peak of energy loss can lie far higher. Over 8 eV ε₁ often grazes zero, so the plasmon can be many eV wide, and another zero could have counted. Its energy hasn't been tested against measurement."], "values": {"unscreened_plasma_energy_of_free_electrons_eV": 8.18, "least_unscreened_plasma_energy_over_polarisations_eV": 7.81, "polarisation_of_plasmon_and_onset": "none, as they are those of the mean ε", "lowest_plasmon_eV": 10.53, "interband_onset_eV": null, "reflectance_percent": {"450 nm": 67, "550 nm": 67, "633 nm": 68, "650 nm": 68}, "permittivity_at_633_nm": {"ε1": -12, "ε2": 18}, "dip_in_reflectance": {"wavelength_nm": 480, "reflectance_percent": 66}, "interband_ε2": {"0.5 eV": 75, "0.75 eV": 16, "1 eV": 9.2, "1.25 eV": 5.8, "1.5 eV": 13, "2 eV": 17, "3 eV": 11, "5 eV": 2.7}, "plasmonic_quality_−ε1/ε2_at_633_nm": 0.68, "colour_CIELAB": {"L*": 86, "a*": 0, "b*": 0, "C*": 0}, "sunlight_absorbed_by_an_opaque_piece_percent": 22, "daylight_through_a_10_nm_film_percent": 22, "width_of_hyperbolic_range_eV": 0.0, "absorption_of_a_small_sphere_in_water_um2_per_um3": {"400 to 700 nm": 14, "700 to 1350 nm": 3.3}, "mean_interband_ε2_from_800_to_2500_nm": 16}, "structure": {"cell": {"a": 3.037, "c": 13.584}, "sites": [["Ag", "2g", 0, 0, 0.1243], ["Ag", "2g", 0, 0, 0.373], ["Zn", "1c", 0.5, 0.5, 0], ["Zn", "2h", 0.5, 0.5, 0.2471], ["Al", "1d", 0.5, 0.5, 0.5]], "relaxed_in": "r²SCAN", "starting_structure": "a calculated one from the Alexandria database"}, "ground_state": {"method": "r²SCAN", "program": "dft", "energy_above_hull_meV_per_atom": 31, "magnetic_order": "none"}, "notes_on_the_results": {"notes": ["The free electrons' plasma energy is 8.18 eV (8.4 across c and 7.8 along c). The mean ε₁ first rises through zero at 7.66 eV, but with an ε₂ of 2.5 that is too damped to count as a plasmon. With such a loss a zero counts only if its width is under a fifth of its energy, and this one's width is 6.63 eV. The lowest zero that is sharp, or has little loss, is the plasmon at 10.53 eV.", "Up to 8 eV, the mean ε₂ of the transitions between bands has a local peak of 17 at 2.0 eV. It is already over 1 at 0.3 eV, the lowest energy that is looked at, so no onset is given. A clear window, in which it stays under 1 just above the plasmon, is looked for only where the plasmon lies under 5 eV.", "At 633 nm, depending on the polarisation, it reflects 66% across c and 71% along c, a contrast of 5 points.", "The absorption of a small sphere of it in water has no strong, clear peak between 0.5 and 5 eV, but rises to 181 μm² per μm³ by 5 eV. The sphere's plasmon needs ε₁ near −3.5 and a small ε₂.", "From 7.62 eV to 7.84 eV, ε₁ is negative for one polarisation and positive for another. But to count as hyperbolic it has to be larger in size than ε₂ in both, and no such range is 0.05 eV wide. Within that stretch it comes nearest at 7.69 eV, where ε is 0.07 + 2.5i across c and −0.06 + 2.3i along c."]}, "run_times": {"this_property": ["r²SCAN single point with independent-particle optics (8 atoms, 484 k-points, 242-point k-mesh for the optics, 98 bands, k·p interpolation between the k-points): 99 s on 4 vCPUs (Intel Xeon)."]}}